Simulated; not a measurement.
{"formula": "ZnIn2S4", "space_group": "P-3m1", "property": "Bader charges", "method": {"name": "r²SCAN+rVV10, with Bader's analysis of the density", "program": "our DFT code", "known_error": "In our tests on over 100 crystals, our DFT code's and VASP's mean charges of an element differed by 0.01 e in the median, and by about 0.3 e at most, in perchlorates, where our DFT code's match a calculation with all the electrons."}, "notes": ["Sites are numbered by element in the order of the structure's list, and are given only where an element's atoms differ by 0.05 e or more.", "A Bader charge is not an oxidation state: in a salt it's usually smaller, and in an alloy it also counts how the atoms share the space.", "Our own script averages the atoms' charges, and gives any maximum of the density on a bond between two like atoms of a non-metal or metalloid to those atoms.", "The remaining notes are on the crystal's structure and ground state.", "A real form can lie above another if it is made at high pressure or temperature. DFT can also misrank two forms, as r²SCAN puts rutile above anatase, and hcp Co above bcc."], "caution": "The crystal's structure or ground state is in some doubt; see the notes after the results.", "structure": {"cell": {"a": 3.883, "c": 24.776}, "sites": [["Zn", "2d", "1/3", "2/3", 0.0421], ["In", "2c", 0, 0, 0.2316], ["In", "2d", "1/3", "2/3", 0.6068], ["S", "2d", "1/3", "2/3", 0.1835], ["S", "2d", "1/3", "2/3", 0.4388], ["S", "2d", "1/3", "2/3", 0.703], ["S", "2d", "1/3", "2/3", 0.9384]], "relaxed_in": "r²SCAN+rVV10", "starting_structure": "a measured one from the Crystallography Open Database"}, "values": {"mean_charges_e": {"Zn": 0.97, "In": 1.37, "S": -0.93}, "charges_of_unlike_sites_e": {"In1": 1.43, "In2": 1.3, "S1": -0.87, "S2": -0.9, "S3": -0.98, "S4": -0.96}, "mean_basin_volumes_Å3": {"Zn": 12.6, "In": 17.2, "S": 28.7}}, "ground_state": {"method": "r²SCAN+rVV10", "program": "our DFT code", "energy_above_hull_meV_per_atom": 83, "magnetic_order": "none"}, "notes_on_the_results": {"notes": ["The remaining notes are on the crystal's structure and ground state.", "The crystal's relaxation moved far from the starting structure.", "The crystal lies 83 meV per atom above another structure of this formula, one from the Materials Project in space group Fd-3m.", "At its size, the gap in r²SCAN+rVV10 is typically 20 to 40% too narrow, by our tests, and can be under half the real one."]}, "run_times": {"this_property": ["Our DFT code, r²SCAN+rVV10 single point with Bader charges (14 atoms, 144 k-points): 30 s on 4 vCPUs (AMD EPYC)."]}}